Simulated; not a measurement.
{"formula": "Mg7NiSi4O16", "space_group": "P-1", "property": "lattice thermal conductivity", "of": {"temperature_K": 600}, "method": {"name": "the phonons' Boltzmann equation with three-phonon, four-phonon and isotope scattering but none by spins, and wave-like tunnelling between branches, on forces from r²SCAN+U", "program": "The DFT code, phono3py 4.13 and FourPhonon 1.3, with our own scripts for the force constants", "known_error": "In our test of r²SCAN near 300 K on 44 crystals that are bonded in three dimensions, it lay typically 13% above single crystals' measured values and 50% above polycrystals', and one in ten was off by a factor of 2. None of those was a metal or a magnet, or held hydrogen."}, "notes": ["The crystal is taken as perfectly ordered, and any mixing of its elements on one kind of site, as in a solid solution, would usually lower the conductivity, and greatly if their masses differ widely.", "The conductivity is a mean over directions, for the perfect lattice as it is at 0 K, whether or not that survives to this temperature.", "The force constants were fitted to the forces in 142 randomly displaced supercells, with Born charges found by perturbation theory with PBEsol+U, on the crystal as relaxed in that, with a U of 6.2 eV on Ni.", "The forces are those of the ferromagnetic state that was calculated, at 0 K. Heat that the spins carry is left out, and so is their scattering of phonons. That scattering would lower the lattice's part, above all where the spins are disordered. In our test at 300 K, MnF₂, MnO and MnTe, and NiO and Fe₂O₃ with a U, came out at 0.7 to 1.4 times their measured conductivities, but Cr₂O₃ at 3.4 times.", "The strongest bonds set the cubic forces' share, which says little of a loosely held atom.", "The carriers' medians are weighted by the heat that each mode carries, and that of the free path needn't be the product of the other two. These medians follow whichever modes still carry the heat, so more scattering can raise them.", "The carriers' speed along a direction is only its part that way, and the figures that name no direction are of the mean.", "Branches are counted from the lowest at each wavevector.", "The phonons' mesh has 189 wavevectors, and a listed mode's share of the heat is that of all its equivalent wavevectors together. The modes nearest Γ also stand for the longer waves that the mesh misses, so their shares, and those of the lowest frequencies, depend on the mesh.", "Tunnelling between branches is in the conductivity, and is left out of the shares of the heat and of the medians.", "An element's sites are numbered in the order in which the structure lists them.", "The heat capacity and the diffusivity too are the vibrations' alone.", "Wavevectors q are in the reciprocal axes of the conventional cell.", "The remaining notes are on the crystal's structure and ground state.", "In our tests on oxides of divalent Mn or Ni, the gap in r²SCAN with a U was mostly too narrow, by up to 1.8 eV.", "r²SCAN+U can choose the wrong magnetic order, or give one to a crystal that really has none."], "caution": "The crystal's structure or ground state is in some doubt; see the notes after the results.", "values": {"conductivity_W_per_m_K": 4.9, "conductivity_by_axis_W_per_m_K": {"a": 6.4, "b": 5.4, "c": 3.0}, "isotopically_pure_conductivity_W_per_m_K": 5.0, "conductivity_in_100_nm_grains_W_per_m_K": 4.1, "conductivity_by_axis_within_one_100_nm_grain_W_per_m_K": {"a": 5.2, "b": 4.6, "c": 2.5}, "frequency_below_which_heat_is_carried_in_100_nm_grains_cm-1": {"50%": 123, "90%": 330}, "percent_of_heat_by_the_lowest_three_branches_in_100_nm_grains": 58, "lattice_thermal_diffusivity_mm2_per_s": 1.4, "isochoric_heat_capacity_MJ_per_m3_K": 3.56, "heat_carriers": {"median_free_path_nm": 12, "median_speed_km_per_s": 4.5, "median_lifetime_ps": 2.7, "percent_of_heat_capacity_that_carries_half_the_heat": 0.86}, "heat_carriers_along_the_best_direction": {"median_speed_km_per_s": 3.4, "median_lifetime_ps": 2.5, "percent_of_heat_capacity_that_carries_half_the_heat": 0.59}, "heat_carriers_along_the_worst_direction": {"median_speed_km_per_s": 3.1, "median_lifetime_ps": 3.9, "percent_of_heat_capacity_that_carries_half_the_heat": 0.21}, "frequency_below_which_heat_is_carried_cm-1": {"50%": 103, "90%": 271}, "percent_of_heat_by_frequency_cm-1": {"0 to 50": 6, "50 to 100": 42, "100 to 150": 23, "150 to 200": 12, "200 to 250": 6, "250 to 300": 2, "300 to 350": 1, "350 to 400": 1, "400 to 450": 1, "450 to 500": 1, "over 500": 5}, "percent_of_heat_by_branch": {"1": 18, "2": 28, "3": 19, "4": 7, "5": 5, "6": 2, "7 to 84": 21}, "modes_that_carry_the_most_heat": [{"branch": 3, "at": "q = (1/9, 0, 0)", "equivalent_wavevectors": 2, "frequency_cm-1": 76, "speed_km_per_s": 9.5, "lifetime_ps": 12, "percent_of_heat": 6.4}, {"branch": 3, "at": "q = (0, 1/7, 0)", "equivalent_wavevectors": 2, "frequency_cm-1": 66, "speed_km_per_s": 8.0, "lifetime_ps": 9.2, "percent_of_heat": 3.5}, {"branch": 2, "at": "q = (1/9, −1/7, 0)", "equivalent_wavevectors": 2, "frequency_cm-1": 60, "speed_km_per_s": 5.3, "lifetime_ps": 16, "percent_of_heat": 2.3}, {"branch": 2, "at": "q = (1/9, 1/7, 0)", "equivalent_wavevectors": 2, "frequency_cm-1": 60, "speed_km_per_s": 5.2, "lifetime_ps": 16, "percent_of_heat": 2.2}, {"branch": 2, "at": "q = (1/9, 0, 1/3)", "equivalent_wavevectors": 2, "frequency_cm-1": 68, "speed_km_per_s": 4.8, "lifetime_ps": 14, "percent_of_heat": 2.1}, {"branch": 3, "at": "q = (0, 0, 1/3)", "equivalent_wavevectors": 2, "frequency_cm-1": 83, "speed_km_per_s": 7.1, "lifetime_ps": 4.7, "percent_of_heat": 2.1}, {"branch": 2, "at": "q = (1/9, 0, −1/3)", "equivalent_wavevectors": 2, "frequency_cm-1": 69, "speed_km_per_s": 4.9, "lifetime_ps": 13, "percent_of_heat": 2.0}, {"branch": 2, "at": "q = (0, 1/7, 0)", "equivalent_wavevectors": 2, "frequency_cm-1": 39, "speed_km_per_s": 4.9, "lifetime_ps": 10, "percent_of_heat": 1.5}], "heat_capacity_weighted_anharmonic_linewidth_percent_of_frequency": 2.7, "cubic_forces_at_classical_thermal_displacements_percent_of_harmonic": 19, "four_phonon_percent_of_heat_carrying_phonons_scattering": 8, "tunnelling_percent_of_conductivity": 17}, "structure": {"cell": {"a": 4.75, "b": 5.962, "c": 10.192, "alpha": 89.88, "beta": 89.9, "gamma": 90.03}, "sites": [["Mg", "1a", 0, 0, 0], ["Mg", "1c", 0, 0.5, 0], ["Mg", "1f", 0.5, 0, 0.5], ["Mg", "2i", 0.0095, 0.7509, 0.7236], ["Mg", "2i", 0.4904, 0.7487, 0.2235], ["Ni", "1h", 0.5, 0.5, 0.5], ["Si", "2i", 0.0746, 0.2513, 0.5936], ["Si", "2i", 0.4256, 0.2497, 0.0937], ["O", "2i", 0.2202, 0.2504, 0.4458], ["O", "2i", 0.2236, 0.0334, 0.6626], ["O", "2i", 0.2236, 0.4686, 0.6634], ["O", "2i", 0.2344, 0.7502, 0.9084], ["O", "2i", 0.266, 0.7512, 0.4073], ["O", "2i", 0.2754, 0.4671, 0.1627], ["O", "2i", 0.2758, 0.0318, 0.1629], ["O", "2i", 0.2784, 0.2502, 0.9464]], "relaxed_in": "r²SCAN+U (U = 2.4 eV on Ni)", "starting_structure": "a guess, made by putting other elements into another crystal's structure, and relaxing or resizing it with learned potentials"}, "ground_state": {"method": "r²SCAN+U", "program": "dft", "energy_above_hull_meV_per_atom": 0, "magnetic_order": "ferromagnetic", "kind_of_order_is_decided_in_this_method": false}, "notes_on_the_results": {"notes": ["The conductivity would be 8% higher without four-phonon scattering, and unchanged in the relaxation-time approximation.", "Our own correction for the longest sound waves, which phono3py's mesh samples poorly, gives 12% of the conductivity.", "The grains' walls are taken to scatter every phonon. The conductivity in grains includes 0.85 W/(m K) of tunnelling, which was calculated again with the walls' scattering added to the modes' widths. The values by axis within one grain include tunnelling.", "Tunnelling isn't calculated again for the mean values without four-phonon scattering and with one isotope of each element, but is held at 0.85 W/(m K).", "By the fitted force constants, the lowest optical mode at Γ is 100 cm⁻¹, moving the atoms mostly along b, with 38% of its kinetic energy on O, 28% on Mg, 19% on Si (11% on Si2) and 14% on Ni; and the lowest mode of the waves that double the cell, at q = (0, 0, 1/2), is 66 cm⁻¹, moving the atoms mostly along b, with 39% of its kinetic energy on O (11% on O1), 22% on Ni, 21% on Mg (11% on Mg4) and 18% on Si (18% on Si1). A mode can be low because its atoms are heavy, so these shares needn't show which atom is held most loosely.", "A separate calculation of its harmonic spectrum, by frozen waves, found no imaginary mode at its own wavevectors.", "The remaining notes are on the crystal's structure and ground state.", "The magnetic order is undecided, since the lowest states are too close to rank with confidence.", "The gap depends on the order: in r²SCAN+U and on the same k-points, another state, with opposed spins and no net moment, has a gap that is 0.09 eV wider."]}, "run_times": {"this_property": ["Drawing of randomly displaced supercells: 4 s on 4 vCPUs (Intel Xeon).", "r²SCAN+U single point, 146 runs (spin-polarised): from 8 s (84 atoms, 4 k-points) to 86 s (140 atoms, 3 k-points) on 16 vCPUs, summing to 92 min.", "PBEsol+U single point, 2 runs (28 atoms, spin-polarised): 7 s (32 k-points) and 26 s (128 k-points) on 16 vCPUs (Intel Xeon).", "PBEsol+U relaxation (28 atoms, 32 k-points, spin-polarised, 5 steps): 21 s on 16 vCPUs (Intel Xeon).", "PBEsol+U single point with band energies, 2 runs (28 atoms, 128 k-points, spin-polarised): 37 s (bands at 37 k-points) and 62 s (bands at 139 k-points) on 16 vCPUs (Intel Xeon).", "PBEsol+U DFPT permittivity and Born charges with their ground state (28 atoms, 32 k-points, further k-points of its own for the field's response, spin-polarised): 2.2 min on 16 vCPUs (Intel Xeon).", "phono3py and FourPhonon, phonon Boltzmann transport with three-phonon scattering and randomly sampled four-phonon processes, after a fit of force constants to given forces (28 atoms, 189 three-phonon q-points): 24 min on 32 vCPUs (Intel Xeon).", "Together these used 39 vCPU-hours."]}}